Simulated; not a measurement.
{"formula": "Hf2MoNi", "space_group": "P4/mmm", "property": "plasma frequency and Fermi velocity", "method": {"name": "r²SCAN", "program": "The DFT code and BoltzTraP2 26.3.1", "known_error": "In our tests on 28 metals, its plasma frequencies missed the measured ones by 13% in the median and were mostly too high, most of all in the magnets Fe and FeSn, at 1.7 and 2.6 times the measured."}, "notes": ["BoltzTraP2 interpolated the bands from 264 irreducible k-points. The sums over the Fermi surface are at 300 K, without spin–orbit coupling. The plasma frequency is Drude's, unscreened. All electrons are taken to have one mean free path λ, which isn't calculated. Correlations that make electrons heavier are left out."], "values": {"plasma_frequency_eV": 4.87, "rms_fermi_velocity_1e5_m_per_s": 4.48, "resistivity_times_mean_free_path_1e-16_ohm_m2": 9.96, "lowest_plasma_frequency_eV": 4.29, "highest_plasma_frequency_eV": 5.14, "resistivity_times_mean_free_path_along_best_axis_1e-16_ohm_m2": 8.48, "resistivity_times_mean_free_path_along_worst_axis_1e-16_ohm_m2": 15.3}, "structure": {"cell": {"a": 3.271, "c": 6.359}, "sites": [["Hf", "2g", 0, 0, 0.2526], ["Mo", "1c", 0.5, 0.5, 0], ["Ni", "1d", 0.5, 0.5, 0.5]], "relaxed_in": "r²SCAN", "starting_structure": "a calculated one from the Alexandria database"}, "ground_state": {"method": "r²SCAN", "program": "dft", "energy_above_hull_meV_per_atom": 80, "magnetic_order": "none"}, "notes_on_the_results": {"notes": ["The plasma frequency is 5.14 eV in the ab plane and 4.29 along c, with a root mean square of 4.87. On their own k-mesh, these sums have 0.77 states per eV and atom at the Fermi level.", "The resistivity times λ is 8.48 × 10⁻¹⁶ Ω m² in the ab plane and 15.3 along c, with a harmonic mean of 9.96."]}, "run_times": {"this_property": ["r²SCAN single point with band energies, 3 runs (4 atoms, 648 k-points): from 11 s (bands at 108 k-points) to 16 s (bands at 320 k-points) on 4 vCPUs (AMD EPYC), summing to 39 s.", "BoltzTraP2, band interpolation and Boltzmann transport, 2 runs (4 atoms, 5 bands): 5 s (108 irreducible k-points) and 5 s (264 irreducible k-points) on 4 vCPUs (AMD EPYC).", "Together these used 3.3 vCPU-minutes."]}}